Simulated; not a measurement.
{"series": "on β-Si₃N₄(0001) with 6.0 NH₂ and 6.0 NH per nm²: first MCl₄ binds at N–H and loses Cl as HCl; and in this step N₂H₄ replaces the grafted group's Cl with NHNH₂, releasing HCl", "what_changes": "the central atom M", "about": "These values are gathered from the members' own records, and the series may have further members that aren't given here. A pair of members is compared in the methods that have both. The methods disagree on it if two put it in opposite orders, each by more than any stated margin, and it's otherwise too close to tell if one is within that margin. Signs are counted likewise. A percentage is null where the mean size is within the margin. Agreement between methods doesn't show that they're right.", "quantities": [{"quantity": "the barrier from the lowest earlier minimum on the surface to the saddle, in eV", "methods_and_checks": [{"for": ["Hf"], "about": "Plane-wave PAW DFT on slabs in the DFT code, with no zero-point terms. A learned potential proposed the structures, r²SCAN+rVV10 converged them, and any other method is a single point on those. This sort of step missed our check against measurements. Against 4 measured apparent activation energies, of silanes with silica's OH and of water with Al–CH₃, with zero-point terms added, r²SCAN+rVV10 was off by 0.27 eV on average (31% of their mean size), and too low in 2. On the same structures the error was 0.26 eV (30%) in HSE06-D3(BJ), 0.28 eV (33%) in rev-vdW-DF2, 0.48 eV (56%) in RPBE. Of 5 differences over 0.3 eV between those cases, r²SCAN+rVV10 had the right sign in 3, and was off by 0.45 eV (55%) on average. One reference was measured in supercritical CO₂, and one is our slope through two measured rates. No barrier of a metal precursor, or on a nitride, was checked. As a rough test of energies, one molecule's ligand exchanges in r²SCAN+rVV10 released this share of a whole cycle's measured heat, which includes the film's condensation: 72% for Al₂O₃. RPBE has no dispersion term, so can put a state that dispersion binds, as it does a large adsorbed molecule, far too high. The methods' agreement is therefore also counted without it."}, {"for": ["Si"], "about": "Plane-wave PAW DFT on slabs in the DFT code, with no zero-point terms. A learned potential proposed the structures, r²SCAN+rVV10 converged them, and any other method is a single point on those. This sort of step missed our check against measurements. Against 4 measured apparent activation energies, of silanes with silica's OH and of water with Al–CH₃, with zero-point terms added, r²SCAN+rVV10 was off by 0.27 eV on average (31% of their mean size), and too low in 2. On the same structures the error was 0.26 eV (30%) in HSE06-D3(BJ), 0.28 eV (33%) in rev-vdW-DF2, 0.48 eV (56%) in RPBE. Of 5 differences over 0.3 eV between those cases, r²SCAN+rVV10 had the right sign in 3, and was off by 0.45 eV (55%) on average. One reference was measured in supercritical CO₂, and one is our slope through two measured rates. No barrier of a metal precursor, or on a nitride, was checked. As a rough test of energies, one molecule's ligand exchanges in r²SCAN+rVV10 released this share of a whole cycle's measured heat, which includes the film's condensation: 72% for Al₂O₃. RPBE has no dispersion term, so can put a state that dispersion binds, as it does a large adsorbed molecule, far too high. The methods' agreement is therefore also counted without it. A value “on a cluster” is a hybrid's on the slab, corrected to the named method on a cluster that is cut from it, and so isn't independent of that hybrid's."}], "members": [{"member": "Hf", "note": "Its own record lists a doubt.", "r²SCAN+rVV10": 1.21, "HSE06-D3(BJ)": 1.2, "rev-vdW-DF2": 1.12, "RPBE": 1.47, "ωB97M-V": 1.5}, {"member": "Si", "note": "Its own record lists a doubt.", "r²SCAN+rVV10": 0.71, "CCSD(T) on a cluster": 0.77, "HSE06-D3(BJ)": 0.72, "rev-vdW-DF2": 0.69, "RPBE": 0.61, "ωB97M-V": 0.71}], "agreement": {"margin": 0.03, "all methods but RPBE and CCSD(T) on a cluster": {"on_each_member's_sign": {"agree": 2, "disagree": 0}, "on_each_pair's_order": {"agree": 1, "disagree": 0}}, "all methods": {"on_each_member's_sign": {"agree": 2, "disagree": 0}, "on_each_pair's_order": {"agree": 1, "disagree": 0}}, "HSE06-D3(BJ) against r²SCAN+rVV10": {"on_each_member's_sign": {"agree": 2, "disagree": 0}, "on_each_pair's_order": {"agree": 1, "disagree": 0}, "mean_difference": 0.0, "mean_absolute_difference_as_percent_of_the_mean_size": 1.0, "mean_absolute_difference_in_changes_between_members_as_percent_of_their_mean_size": 4.0}, "rev-vdW-DF2 against r²SCAN+rVV10": {"on_each_member's_sign": {"agree": 2, "disagree": 0}, "on_each_pair's_order": {"agree": 1, "disagree": 0}, "mean_difference": -0.055, "mean_absolute_difference_as_percent_of_the_mean_size": 5.7, "mean_absolute_difference_in_changes_between_members_as_percent_of_their_mean_size": 14.0}, "ωB97M-V against r²SCAN+rVV10": {"on_each_member's_sign": {"agree": 2, "disagree": 0}, "on_each_pair's_order": {"agree": 1, "disagree": 0}, "mean_difference": 0.145, "mean_absolute_difference_as_percent_of_the_mean_size": 15.1, "mean_absolute_difference_in_changes_between_members_as_percent_of_their_mean_size": 58.0}, "RPBE against r²SCAN+rVV10": {"on_each_member's_sign": {"agree": 2, "disagree": 0}, "on_each_pair's_order": {"agree": 1, "disagree": 0}, "mean_difference": 0.08, "mean_absolute_difference_as_percent_of_the_mean_size": 18.8, "mean_absolute_difference_in_changes_between_members_as_percent_of_their_mean_size": 72.0}}}, {"quantity": "the saddle's energy from the gas, in eV", "methods_and_checks": [{"for": ["Hf"], "about": "Plane-wave PAW DFT on slabs in the DFT code, with no zero-point terms. A learned potential proposed the structures, r²SCAN+rVV10 converged them, and any other method is a single point on those. This sort of step missed our check against measurements. Against 4 measured apparent activation energies, of silanes with silica's OH and of water with Al–CH₃, with zero-point terms added, r²SCAN+rVV10 was off by 0.27 eV on average (31% of their mean size), and too low in 2. On the same structures the error was 0.26 eV (30%) in HSE06-D3(BJ), 0.28 eV (33%) in rev-vdW-DF2, 0.48 eV (56%) in RPBE. Of 5 differences over 0.3 eV between those cases, r²SCAN+rVV10 had the right sign in 3, and was off by 0.45 eV (55%) on average. One reference was measured in supercritical CO₂, and one is our slope through two measured rates. No barrier of a metal precursor, or on a nitride, was checked. As a rough test of energies, one molecule's ligand exchanges in r²SCAN+rVV10 released this share of a whole cycle's measured heat, which includes the film's condensation: 72% for Al₂O₃. RPBE has no dispersion term, so can put a state that dispersion binds, as it does a large adsorbed molecule, far too high. The methods' agreement is therefore also counted without it."}, {"for": ["Si"], "about": "Plane-wave PAW DFT on slabs in the DFT code, with no zero-point terms. A learned potential proposed the structures, r²SCAN+rVV10 converged them, and any other method is a single point on those. This sort of step missed our check against measurements. Against 4 measured apparent activation energies, of silanes with silica's OH and of water with Al–CH₃, with zero-point terms added, r²SCAN+rVV10 was off by 0.27 eV on average (31% of their mean size), and too low in 2. On the same structures the error was 0.26 eV (30%) in HSE06-D3(BJ), 0.28 eV (33%) in rev-vdW-DF2, 0.48 eV (56%) in RPBE. Of 5 differences over 0.3 eV between those cases, r²SCAN+rVV10 had the right sign in 3, and was off by 0.45 eV (55%) on average. One reference was measured in supercritical CO₂, and one is our slope through two measured rates. No barrier of a metal precursor, or on a nitride, was checked. As a rough test of energies, one molecule's ligand exchanges in r²SCAN+rVV10 released this share of a whole cycle's measured heat, which includes the film's condensation: 72% for Al₂O₃. RPBE has no dispersion term, so can put a state that dispersion binds, as it does a large adsorbed molecule, far too high. The methods' agreement is therefore also counted without it. A value “on a cluster” is a hybrid's on the slab, corrected to the named method on a cluster that is cut from it, and so isn't independent of that hybrid's."}], "members": [{"member": "Hf", "note": "Its own record lists a doubt.", "r²SCAN+rVV10": 0.45, "HSE06-D3(BJ)": 0.5, "rev-vdW-DF2": 0.46, "RPBE": 1.36, "ωB97M-V": 0.8}, {"member": "Si", "note": "Its own record lists a doubt.", "r²SCAN+rVV10": 0.02, "CCSD(T) on a cluster": 0.17, "HSE06-D3(BJ)": 0.08, "rev-vdW-DF2": 0.07, "RPBE": 0.75, "ωB97M-V": 0.11}], "agreement": {"margin": 0.03, "all methods but RPBE and CCSD(T) on a cluster": {"on_each_member's_sign": {"agree": 1, "disagree": 0, "too_close_to_tell": 1}, "on_each_pair's_order": {"agree": 1, "disagree": 0}}, "all methods": {"on_each_member's_sign": {"agree": 1, "disagree": 0, "too_close_to_tell": 1}, "on_each_pair's_order": {"agree": 1, "disagree": 0}}, "HSE06-D3(BJ) against r²SCAN+rVV10": {"on_each_member's_sign": {"agree": 1, "disagree": 0, "too_close_to_tell": 1}, "on_each_pair's_order": {"agree": 1, "disagree": 0}, "mean_difference": 0.055, "mean_absolute_difference_as_percent_of_the_mean_size": 23.4, "mean_absolute_difference_in_changes_between_members_as_percent_of_their_mean_size": 2.3}, "rev-vdW-DF2 against r²SCAN+rVV10": {"on_each_member's_sign": {"agree": 1, "disagree": 0, "too_close_to_tell": 1}, "on_each_pair's_order": {"agree": 1, "disagree": 0}, "mean_difference": 0.03, "mean_absolute_difference_as_percent_of_the_mean_size": 12.8, "mean_absolute_difference_in_changes_between_members_as_percent_of_their_mean_size": 9.3}, "ωB97M-V against r²SCAN+rVV10": {"on_each_member's_sign": {"agree": 1, "disagree": 0, "too_close_to_tell": 1}, "on_each_pair's_order": {"agree": 1, "disagree": 0}, "mean_difference": 0.22, "mean_absolute_difference_as_percent_of_the_mean_size": 93.6, "mean_absolute_difference_in_changes_between_members_as_percent_of_their_mean_size": 60.5}, "RPBE against r²SCAN+rVV10": {"on_each_member's_sign": {"agree": 1, "disagree": 0, "too_close_to_tell": 1}, "on_each_pair's_order": {"agree": 1, "disagree": 0}, "mean_difference": 0.82, "mean_absolute_difference_as_percent_of_the_mean_size": 348.9, "mean_absolute_difference_in_changes_between_members_as_percent_of_their_mean_size": 41.9}}}, {"quantity": "the adsorption energy, in eV", "methods_and_checks": [{"for": ["Hf"], "about": "Plane-wave PAW DFT on slabs in the DFT code, with no zero-point terms. A learned potential proposed the structures, r²SCAN+rVV10 converged them, and any other method is a single point on those. This sort of step missed our check against measurements. Against 4 measured apparent activation energies, of silanes with silica's OH and of water with Al–CH₃, with zero-point terms added, r²SCAN+rVV10 was off by 0.27 eV on average (31% of their mean size), and too low in 2. On the same structures the error was 0.26 eV (30%) in HSE06-D3(BJ), 0.28 eV (33%) in rev-vdW-DF2, 0.48 eV (56%) in RPBE. Of 5 differences over 0.3 eV between those cases, r²SCAN+rVV10 had the right sign in 3, and was off by 0.45 eV (55%) on average. One reference was measured in supercritical CO₂, and one is our slope through two measured rates. No barrier of a metal precursor, or on a nitride, was checked. As a rough test of energies, one molecule's ligand exchanges in r²SCAN+rVV10 released this share of a whole cycle's measured heat, which includes the film's condensation: 72% for Al₂O₃. RPBE has no dispersion term, so can put a state that dispersion binds, as it does a large adsorbed molecule, far too high. The methods' agreement is therefore also counted without it."}, {"for": ["Si"], "about": "Plane-wave PAW DFT on slabs in the DFT code, with no zero-point terms. A learned potential proposed the structures, r²SCAN+rVV10 converged them, and any other method is a single point on those. This sort of step missed our check against measurements. Against 4 measured apparent activation energies, of silanes with silica's OH and of water with Al–CH₃, with zero-point terms added, r²SCAN+rVV10 was off by 0.27 eV on average (31% of their mean size), and too low in 2. On the same structures the error was 0.26 eV (30%) in HSE06-D3(BJ), 0.28 eV (33%) in rev-vdW-DF2, 0.48 eV (56%) in RPBE. Of 5 differences over 0.3 eV between those cases, r²SCAN+rVV10 had the right sign in 3, and was off by 0.45 eV (55%) on average. One reference was measured in supercritical CO₂, and one is our slope through two measured rates. No barrier of a metal precursor, or on a nitride, was checked. As a rough test of energies, one molecule's ligand exchanges in r²SCAN+rVV10 released this share of a whole cycle's measured heat, which includes the film's condensation: 72% for Al₂O₃. RPBE has no dispersion term, so can put a state that dispersion binds, as it does a large adsorbed molecule, far too high. The methods' agreement is therefore also counted without it. A value “on a cluster” is a hybrid's on the slab, corrected to the named method on a cluster that is cut from it, and so isn't independent of that hybrid's."}], "members": [{"member": "Hf", "note": "Its own record lists a doubt.", "r²SCAN+rVV10": -0.72, "HSE06-D3(BJ)": -0.7, "rev-vdW-DF2": -0.66, "RPBE": -0.11, "ωB97M-V": -0.7}, {"member": "Si", "note": "Its own record lists a doubt.", "r²SCAN+rVV10": -0.69, "CCSD(T) on a cluster": -0.6, "HSE06-D3(BJ)": -0.63, "rev-vdW-DF2": -0.62, "RPBE": 0.14, "ωB97M-V": -0.6}], "agreement": {"margin": 0.03, "all methods but RPBE and CCSD(T) on a cluster": {"on_each_member's_sign": {"agree": 2, "disagree": 0}, "on_each_pair's_order": {"agree": 0, "disagree": 0, "too_close_to_tell": 1}}, "all methods": {"on_each_member's_sign": {"agree": 1, "disagree": 1}, "on_each_pair's_order": {"agree": 0, "disagree": 0, "too_close_to_tell": 1}}, "HSE06-D3(BJ) against r²SCAN+rVV10": {"on_each_member's_sign": {"agree": 2, "disagree": 0}, "on_each_pair's_order": {"agree": 0, "disagree": 0, "too_close_to_tell": 1}, "mean_difference": 0.04, "mean_absolute_difference_as_percent_of_the_mean_size": 5.7, "mean_absolute_difference_in_changes_between_members_as_percent_of_their_mean_size": 133.3}, "rev-vdW-DF2 against r²SCAN+rVV10": {"on_each_member's_sign": {"agree": 2, "disagree": 0}, "on_each_pair's_order": {"agree": 0, "disagree": 0, "too_close_to_tell": 1}, "mean_difference": 0.065, "mean_absolute_difference_as_percent_of_the_mean_size": 9.2, "mean_absolute_difference_in_changes_between_members_as_percent_of_their_mean_size": 33.3}, "ωB97M-V against r²SCAN+rVV10": {"on_each_member's_sign": {"agree": 2, "disagree": 0}, "on_each_pair's_order": {"agree": 0, "disagree": 0, "too_close_to_tell": 1}, "mean_difference": 0.055, "mean_absolute_difference_as_percent_of_the_mean_size": 7.8, "mean_absolute_difference_in_changes_between_members_as_percent_of_their_mean_size": 233.3}, "RPBE against r²SCAN+rVV10": {"on_each_member's_sign": {"agree": 1, "disagree": 1}, "on_each_pair's_order": {"agree": 0, "disagree": 0, "too_close_to_tell": 1}, "mean_difference": 0.72, "mean_absolute_difference_as_percent_of_the_mean_size": 102.1, "mean_absolute_difference_in_changes_between_members_as_percent_of_their_mean_size": 733.3}}}, {"quantity": "the reaction energy, in eV", "methods_and_checks": [{"for": ["Hf"], "about": "Plane-wave PAW DFT on slabs in the DFT code, with no zero-point terms. A learned potential proposed the structures, r²SCAN+rVV10 converged them, and any other method is a single point on those. This sort of step missed our check against measurements. Against 4 measured apparent activation energies, of silanes with silica's OH and of water with Al–CH₃, with zero-point terms added, r²SCAN+rVV10 was off by 0.27 eV on average (31% of their mean size), and too low in 2. On the same structures the error was 0.26 eV (30%) in HSE06-D3(BJ), 0.28 eV (33%) in rev-vdW-DF2, 0.48 eV (56%) in RPBE. Of 5 differences over 0.3 eV between those cases, r²SCAN+rVV10 had the right sign in 3, and was off by 0.45 eV (55%) on average. One reference was measured in supercritical CO₂, and one is our slope through two measured rates. No barrier of a metal precursor, or on a nitride, was checked. As a rough test of energies, one molecule's ligand exchanges in r²SCAN+rVV10 released this share of a whole cycle's measured heat, which includes the film's condensation: 72% for Al₂O₃. RPBE has no dispersion term, so can put a state that dispersion binds, as it does a large adsorbed molecule, far too high. The methods' agreement is therefore also counted without it."}, {"for": ["Si"], "about": "Plane-wave PAW DFT on slabs in the DFT code, with no zero-point terms. A learned potential proposed the structures, r²SCAN+rVV10 converged them, and any other method is a single point on those. This sort of step missed our check against measurements. Against 4 measured apparent activation energies, of silanes with silica's OH and of water with Al–CH₃, with zero-point terms added, r²SCAN+rVV10 was off by 0.27 eV on average (31% of their mean size), and too low in 2. On the same structures the error was 0.26 eV (30%) in HSE06-D3(BJ), 0.28 eV (33%) in rev-vdW-DF2, 0.48 eV (56%) in RPBE. Of 5 differences over 0.3 eV between those cases, r²SCAN+rVV10 had the right sign in 3, and was off by 0.45 eV (55%) on average. One reference was measured in supercritical CO₂, and one is our slope through two measured rates. No barrier of a metal precursor, or on a nitride, was checked. As a rough test of energies, one molecule's ligand exchanges in r²SCAN+rVV10 released this share of a whole cycle's measured heat, which includes the film's condensation: 72% for Al₂O₃. RPBE has no dispersion term, so can put a state that dispersion binds, as it does a large adsorbed molecule, far too high. The methods' agreement is therefore also counted without it. A value “on a cluster” is a hybrid's on the slab, corrected to the named method on a cluster that is cut from it, and so isn't independent of that hybrid's."}], "members": [{"member": "Hf", "note": "Its own record lists a doubt.", "r²SCAN+rVV10": 0.84, "HSE06-D3(BJ)": 0.96, "rev-vdW-DF2": 0.84, "RPBE": 1.11, "ωB97M-V": 0.86}, {"member": "Si", "note": "Its own record lists a doubt.", "r²SCAN+rVV10": 0.15, "HSE06-D3(BJ)": 0.21, "rev-vdW-DF2": 0.16, "RPBE": 0.42, "ωB97M-V": 0.11}], "agreement": {"margin": 0.03, "all methods but RPBE": {"on_each_member's_sign": {"agree": 2, "disagree": 0}, "on_each_pair's_order": {"agree": 1, "disagree": 0}}, "all methods": {"on_each_member's_sign": {"agree": 2, "disagree": 0}, "on_each_pair's_order": {"agree": 1, "disagree": 0}}, "HSE06-D3(BJ) against r²SCAN+rVV10": {"on_each_member's_sign": {"agree": 2, "disagree": 0}, "on_each_pair's_order": {"agree": 1, "disagree": 0}, "mean_difference": 0.09, "mean_absolute_difference_as_percent_of_the_mean_size": 18.2, "mean_absolute_difference_in_changes_between_members_as_percent_of_their_mean_size": 8.7}, "rev-vdW-DF2 against r²SCAN+rVV10": {"on_each_member's_sign": {"agree": 2, "disagree": 0}, "on_each_pair's_order": {"agree": 1, "disagree": 0}, "mean_difference": 0.005, "mean_absolute_difference_as_percent_of_the_mean_size": 1.0, "mean_absolute_difference_in_changes_between_members_as_percent_of_their_mean_size": 1.4}, "ωB97M-V against r²SCAN+rVV10": {"on_each_member's_sign": {"agree": 2, "disagree": 0}, "on_each_pair's_order": {"agree": 1, "disagree": 0}, "mean_difference": -0.01, "mean_absolute_difference_as_percent_of_the_mean_size": 6.1, "mean_absolute_difference_in_changes_between_members_as_percent_of_their_mean_size": 8.7}, "RPBE against r²SCAN+rVV10": {"on_each_member's_sign": {"agree": 2, "disagree": 0}, "on_each_pair's_order": {"agree": 1, "disagree": 0}, "mean_difference": 0.27, "mean_absolute_difference_as_percent_of_the_mean_size": 54.5, "mean_absolute_difference_in_changes_between_members_as_percent_of_their_mean_size": 0.0}}}]}